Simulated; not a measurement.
{"formula": "CrB4", "space_group": "Immm", "property": "optical response and colour of a metal", "method": {"name": "r²SCAN", "program": "dft", "known_error": "In our tests on 21 metals, its reflectance near 633 nm missed the measured one by 4 percentage points in the median, but by 19 to 28 in copper, TiN and AuAl₂, and in an earlier test by 38 in VN."}, "notes": ["The spectrum is that of independent particles, without local fields or spin–orbit coupling. The free electrons' damping isn't calculated, but taken as 0.1 eV. The transitions between bands are smeared by 0.1 eV, and their lifetimes, which would smooth peaks and dips, are left out.", "A reflectance is a flat surface's at normal incidence, and the colour is that of its mirror reflection in daylight. They and ε are means over polarisations. The film is free-standing and has that mean ε, and the sunlight is AM1.5G. The sphere is far smaller than the wavelength, and a value for a range is a mean over photon energy.", "The lowest plasmon is taken as the first energy at which ε₁ rises through zero with an ε₂ under 2, or under 5 if that zero is sharp.", "The remaining notes are on the crystal's structure and ground state.", "A real form can lie above another if it is made at high pressure or temperature. DFT can also misrank two forms, as r²SCAN puts rutile above anatase, and hcp Co above bcc.", "r²SCAN puts the magnetic metals Cr, Fe and Co too low in energy beside many of their compounds, so one that has been made can seem unstable, most of all where that element is among its competing phases."], "caution": "The crystal's structure or ground state is in some doubt; see the notes after the results.", "values": {"unscreened_plasma_energy_of_free_electrons_eV": 2.53, "least_unscreened_plasma_energy_over_polarisations_eV": 1.43, "polarisation_of_plasmon_and_onset": "along b", "lowest_plasmon_eV": null, "interband_onset_eV": null, "reflectance_percent": {"450 nm": 45, "550 nm": 45, "633 nm": 45, "650 nm": 45}, "permittivity_at_633_nm": {"ε1": 14, "ε2": 17}, "interband_ε2": {"0.5 eV": 39, "0.75 eV": 21, "1 eV": 15, "1.25 eV": 11, "1.5 eV": 12, "2 eV": 17, "3 eV": 23, "5 eV": 10}, "colour_CIELAB": {"L*": 73, "a*": 0, "b*": -1, "C*": 1}, "sunlight_absorbed_by_an_opaque_piece_percent": 53, "daylight_through_a_10_nm_film_percent": 24, "width_of_hyperbolic_range_eV": 0.0, "absorption_of_a_small_sphere_in_water_um2_per_um3": {"400 to 700 nm": 7.6, "700 to 1350 nm": 4.5}, "mean_interband_ε2_from_800_to_2500_nm": 17}, "structure": {"cell": {"a": 2.85, "b": 4.731, "c": 5.46}, "sites": [["Cr", "2a", 0, 0, 0], ["B", "8l", 0, 0.1961, 0.3422]], "relaxed_in": "r²SCAN", "starting_structure": "a calculated one from the Materials Project"}, "ground_state": {"method": "r²SCAN", "program": "dft", "energy_above_hull_meV_per_atom": 9, "magnetic_order": "none"}, "notes_on_the_results": {"notes": ["The free electrons' plasma energy is 2.53 eV (1.4 along a, 3.2 along b and 2.6 along c). The plasmon is given for light polarised along b, where the crystal conducts best. That polarisation's ε₁ first rises through zero at 1.19 eV, but with an ε₂ of 13 that is too damped to count as a plasmon. That polarisation has no plasmon up to 22 eV.", "Up to 8 eV, the mean ε₂ of the transitions between bands has a local peak of 23 at 3.1 eV. For light polarised along b, the ε₂ of the transitions between bands is already over 1 at 0.3 eV, the lowest energy that is looked at, so no onset is given.", "At 633 nm, by axis, ε is 17 + 13i along a, 11 + 8.3i along b and 14 + 31i along c. Depending on the polarisation, it reflects 44% along a, 36% along b and 56% along c, a contrast of 20 points.", "The absorption of a small sphere of it in water has no strong, clear peak between 0.5 and 5 eV, but rises to 41 μm² per μm³ by 5 eV. The sphere's plasmon needs ε₁ near −3.5 and a small ε₂.", "From 3.37 eV to 5.48 eV, ε₁ is negative for one polarisation and positive for another, and that is the widest of several such stretches. But to count as hyperbolic it has to be larger in size than ε₂ in both, and no such range is 0.05 eV wide. Within that stretch it comes nearest at 3.92 eV, where ε is 6.2 + 10i along a, 3.7 + 12i along b and −6.7 + 17i along c.", "The remaining notes are on the crystal's structure and ground state.", "The crystal lies 9 meV per atom above another structure of this formula, one from the Materials Project in space group Pnnm."]}, "run_times": {"this_property": ["r²SCAN single point with independent-particle optics (5 atoms, 1,600 k-points, 20 empty bands): 5.1 min on 4 vCPUs (AMD EPYC)."]}}